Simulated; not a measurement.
{"formula": "C14H19N", "space_group": "P-1", "property": "orbital make-up of the electronic states", "method": {"name": "r²SCAN+rVV10, with Löwdin's projections of the states", "program": "our DFT code", "known_error": "In our tests on 61 crystals, our DFT code and VASP agreed within 0.05 eV on a centre and 1 point on a share nine times in ten, but another choice of orbitals often changes a share by 10 to 60% of itself, and typically moves a centre by 0.1 eV, or by 0.3 for an early metal's d and 0.7 for a metal's p."}, "notes": ["Our DFT code projects the states on free atoms' orbitals, made orthogonal by Löwdin's method, and our own script averages over energy, so counts and shares are approximate.", "A shell's centre is the mean energy of the middle 80% of its filled states, over all its element's atoms, and its marks are the means around their 10% and 90% points. Its count includes its share of the bonds, so a formally empty shell has one too.", "What a shell has below the lowest energy that is counted, as in the 2s bands of N, O and F, is left out, so its count can be short.", "Energies are from the valence-band top, and states are counted down to −12 eV. A shell may have gaps between its marks, so its centre is a mean and needn't be a level. Weight in a distant band can pull a mark far out, and the centre too.", "The shares of the highest filled and the lowest empty state are means over any states that are degenerate with them. Those within 0.3 eV can differ, since a flatter band nearby can outweigh that state.", "The rest of the states lies in shells that aren't named, such as most elements' outer s, or in no orbital, as between the atoms.", "The remaining notes are on the crystal's structure and ground state.", "In a crystal of molecules, the gap in r²SCAN+rVV10 was typically 35 to 45% narrower than by G₀W₀ in our tests."], "structure": {"cell": {"a": 5.813, "b": 8.795, "c": 10.46, "alpha": 84.93, "beta": 82.47, "gamma": 80.16}, "sites": [["C", "2i", 0.0179, 0.0883, 0.1444], ["C", "2i", 0.0824, 0.5856, 0.7956], ["C", "2i", 0.0958, 0.7152, 0.5645], ["C", "2i", 0.1366, 0.1514, 0.2463], ["C", "2i", 0.1632, 0.3192, 0.206], ["C", "2i", 0.2051, 0.6444, 0.8983], ["C", "2i", 0.2223, 0.8159, 0.8717], ["C", "2i", 0.2227, 0.5977, 0.6598], ["C", "2i", 0.2359, 0.6936, 0.3268], ["C", "2i", 0.2634, 0.7445, 0.4452], ["C", "2i", 0.3945, 0.717, 0.2178], ["C", "2i", 0.3881, 0.1554, 0.6558], ["C", "2i", 0.4178, 0.207, 0.7739], ["C", "2i", 0.4538, 0.82, 0.4528], ["H", "2i", 0.0036, 0.967, 0.1713], ["H", "2i", 0.0461, 0.337, 0.4665], ["H", "2i", 0.0687, 0.4641, 0.8224], ["H", "2i", 0.0974, 0.069, 0.4361], ["H", "2i", 0.1035, 0.6263, 0.993], ["H", "2i", 0.0874, 0.6361, 0.32], ["H", "2i", 0.1328, 0.0905, 0.0524], ["H", "2i", 0.2632, 0.3643, 0.2716], ["H", "2i", 0.2622, 0.3254, 0.1095], ["H", "2i", 0.2611, 0.4856, 0.6172], ["H", "2i", 0.3011, 0.8576, 0.9487], ["H", "2i", 0.2436, 0.0939, 0.6488], ["H", "2i", 0.3097, 0.081, 0.2518], ["H", "2i", 0.3396, 0.8322, 0.7825], ["H", "2i", 0.2953, 0.187, 0.859], ["H", "2i", 0.38, 0.5755, 0.9024], ["H", "2i", 0.3936, 0.63, 0.6675], ["H", "2i", 0.3697, 0.6766, 0.1263], ["H", "2i", 0.4759, 0.8608, 0.5447], ["N", "2i", 0.0031, 0.8613, 0.6248]], "relaxed_in": "r²SCAN+rVV10", "starting_structure": "a measured one from the Crystallography Open Database"}, "values": {"filled_shells": {"C 2p": {"electrons_per_atom": 2.9, "centre_eV": -4.83, "lower_mark_eV": -9.2, "upper_mark_eV": -1.7}, "H 1s": {"electrons_per_atom": 0.7, "centre_eV": -5.39, "lower_mark_eV": -9.7, "upper_mark_eV": -2.4}, "N 2p": {"electrons_per_atom": 3.9, "centre_eV": -3.91, "lower_mark_eV": -8.9, "upper_mark_eV": -0.1}}, "shares_within_0.3_eV_of_the_valence_band_top_percent": {"N 2p": 61, "C 2p": 19, "H 1s": 12, "the rest": 8}, "shares_within_0.3_eV_of_the_conduction_band_bottom_percent": {"C 2p": 89, "H 1s": 2, "N 2p": 1, "the rest": 8}, "shares_of_the_highest_filled_state_percent": {"N 2p": 64, "C 2p": 17, "H 1s": 11, "the rest": 7}, "shares_of_the_lowest_empty_state_percent": {"C 2p": 90, "H 1s": 1, "the rest": 8}}, "ground_state": {"method": "r²SCAN+rVV10", "program": "our DFT code", "energy_above_hull_meV_per_atom": 105, "magnetic_order": "none"}, "notes_on_the_results": {"notes": ["The remaining notes are on the crystal's structure and ground state.", "Its volume ends 6% smaller than in the measured structure from which it began. The calculation leaves out thermal and zero-point expansion."]}, "run_times": {"this_property": ["Our DFT code, r²SCAN+rVV10 single point with density of states (68 atoms, 45 k-points, 420-point k-mesh for the density of states): 2.4 min on 16 vCPUs (AMD EPYC)."]}}